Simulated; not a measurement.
{"formula": "Sr2AuSi", "space_group": "Amm2", "property": "electric field gradients and quadrupole couplings", "method": {"name": "r²SCAN", "program": "dft", "known_error": "These runs use's own PAW data, which differ from the ground state's."}, "notes": ["The gradients are for atoms at rest. Vzz is the tensor's principal value of largest size. A coupling is the size of eQVzz/h, for the isotope's tabulated quadrupole moment Q (Stone, IAEA, INDC(NDS)-0833, 2021). A site's number counts its element's sites in the structure's order.", "Spin–orbit coupling is left out, which can move the gradients at and beside Au. In our tests it moved some heavy elements' by next to nothing, and Bi's in Bi₂Se₃ by over half."], "caution": "Some of these results are doubtful; see the notes after them.", "structure": {"cell": {"a": 4.539, "b": 4.819, "c": 10.696}, "sites": [["Sr", "2a", 0, 0, 0], ["Sr", "2b", 0.5, 0, 0.2893], ["Au", "2a", 0, 0, 0.6961], ["Si", "2b", 0.5, 0, 0.595]], "relaxed_in": "r²SCAN", "starting_structure": "a calculated one from the Alexandria database"}, "values": {"sites": {"Sr1": {"Vzz_1e21_V_per_m2": -2.19, "asymmetry": 0.83, "isotope": "87Sr", "quadrupole_coupling_size_MHz": 16.1, "highest_NQR_line_MHz": 2.53}, "Sr2": {"Vzz_1e21_V_per_m2": -2.83, "asymmetry": 0.96, "isotope": "87Sr", "quadrupole_coupling_size_MHz": 20.8, "highest_NQR_line_MHz": 3.2}, "Au": {"Vzz_1e21_V_per_m2": -42.4, "asymmetry": 0.06, "Vzz_axis": "along a", "isotope": "197Au", "quadrupole_coupling_size_MHz": 561, "highest_NQR_line_MHz": 281}, "Si": {"Vzz_1e21_V_per_m2": 2.46, "asymmetry": 1.0}}}, "ground_state": {"method": "r²SCAN", "program": "dft", "energy_above_hull_meV_per_atom": 73, "magnetic_order": "none"}, "notes_on_the_results": {"notes": ["By Löwdin's projections in the DFT code, Au's d orbitals hold 9.60 electrons, and dxy + dx²−y² − (dxz + dyz)/2 − dz² is +0.09, with z along the axis of Vzz. These counts move charge from anions to cations, so they compare only between sites with like neighbours, and to about 0.03 electron. A positive imbalance makes Vzz more positive, but uneven p orbitals, which aren't counted, often outweigh it.", "The gradient at Au is less sure than the known error says. Those of linear gold(I) were 11 to 38% too small, and those of square-planar gold(III) up to 1.9 mm/s off, most of all where the measured one is near zero.", "At Sr1, Sr2 and Si, a coarser mesh of k-points may change the gradient by up to a quarter, or by 0.04 × 10²¹ V/m² where it is small.", "Where the asymmetry is near 1, Vzz's sign and axis say little."]}, "run_times": {"this_property": ["r²SCAN single point with electric field gradients (4 atoms, 9,216 k-points): 5.4 min on 4 vCPUs (Intel Xeon).", "r²SCAN single point with electric field gradients on a coarser k-mesh as a check (4 atoms, 3,600 k-points): 97 s on 4 vCPUs (Intel Xeon).", "r²SCAN single point (4 atoms, 2,000 k-points): 42 s on 4 vCPUs (Intel Xeon).", "Together these used 31 vCPU-minutes."]}}